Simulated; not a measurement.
{"material": "amorphous SiO₂/largely crystalline HfO₂ with an oxide layer of Ba", "family": "dipole layers between amorphous silica and largely crystalline hafnia", "design": {"dopant": "Ba", "codopant": null, "share": 50}, "added_cations_1e14_per_cm2": {"Ba": 7.26}, "method": "Learned potentials made this structure. NEP89 quenched the two films, and PET-MAD relaxed them, and then, with every mass set to 25 u, melted the middle of the stack at 5000 K, held it at 3200 K for 4.5 ps, cooled it to 1400 K in 9 ps and then to 100 K, and relaxed it. r²SCAN at 500 eV (PAW, Γ point, dipole correction) then relaxed it for up to 12 steps, towards 0.12 eV/Å. Atoms tagged 0 stayed where the potentials put them, and those tagged 2 moved as one body. The undoped stacks' and crystalline oxides' values were calculated beforehand in the DFT code, with the same PAW files. A threshold shift is the vacuum step of a blank, which is the same stack with a layer of HfO₂, less this stack's.", "check_against_measurements": "This method missed its check: for six elements, differences between mean shifts were 0.32 V off, where 0.25 was allowed and predicting no change gives 0.44. That supports a large change's direction, and not its size. The other quantities are unchecked. No measured shift was compared for Ba.", "limits": "There is no silicon channel, gate metal or fixed charge, and the layer was put at the interface by hand. The potentials have no explicit long-range electrostatics. PET-MAD's energies favour large dipoles more than r²SCAN's do, so it probably exaggerates differences between layers. The slab's free faces can set its gap. The melt's height is fixed by an assumed volume for each oxide, which the added thickness mostly repeats.", "note": "This is one small glass. Its step scatters from glass to glass by 0.6 to 1.2 V, depending on the layer, so only the mean of many is a prediction. A state's shares are as the DFT code divides it among the atoms, and another division would give other shares.", "zero_of_the_shifts": "The blank only adds HfO₂ to HfO₂, which should shift nothing, yet its vacuum step lies 0.26 ± 0.05 V from that of the stack with no layer, for an unknown cause. So the zero of these shifts is unsure by about that much, and those from the blank were mostly more negative than the measured ones.", "threshold_shift_of_all_cells_V": {"mean": -1.329, "standard_error": 0.079, "cells": 126, "mean_from_the_stack_with_no_layer": -1.066}, "r2SCAN": {"vacuum_step_hafnia_less_silica_eV": 0.647, "slab_gap_eV": 3.37, "highest_filled_state_shares": {"O": 0.92, "Si": 0.0, "Hf": 0.04, "Ba": 0.03}, "lowest_empty_state_shares": {"O": 0.7, "Si": 0.25, "Hf": 0.0, "Ba": 0.05}, "threshold_shift_V": -2.172, "largest_force_left_eV_per_angstrom": 0.108, "dopants": {"Ba": {"effective_coordination_number": 5.13, "oxygen_bond_angstrom": 2.704, "share_of_its_oxygens_on_Si": 0.64, "share_of_its_oxygens_on_Hf": 0.43}}, "Si_O_Si_bridges": 42, "oxygens_on_one_Si": 12, "O_O_bonds": 0}, "structure_from_the_learned_potentials": {"cell_angstrom": [10.5, 10.5, 30.0], "elements": "O Si Si O O O Si O O O O Si O Si Si O Si Si O O O Si Si O O O O O O O O O Si O O O Si Si O O O Si O O O O Si O Si O Si O O O O Si O O Si Si O O Si Si O O Si O Si O O O Hf O O Hf O O Hf O O O Hf Hf Hf O O Hf O O Hf O O Hf O O O Hf O O O O O O Hf Hf O O O O O O O O O O O Hf Hf O O O O O O Hf Hf O O Hf O O Hf Hf Hf O O O O Hf O Hf Hf Hf Ba Ba O O O Ba Ba Ba Ba Ba O Ba O O O O", "tags": "1101111001111010111110111011011110010100000000110000011001111100100100001221221122211221221112221111111221112112122212211121221222112222211112211111111111111111", "positions_angstrom": [[1.38, 2.553, 9.925], [1.572, 8.069, 9.555], [0.545, 3.571, 8.981], [0.615, 3.072, 12.434], [0.022, 4.712, 9.976], [7.248, 2.752, 12.288], [5.743, 2.971, 16.314], [4.433, 6.752, 5.394], [5.133, 9.379, 5.89], [4.248, 9.865, 14.602], [4.85, 5.501, 9.652], [9.985, 6.037, 10.687], [9.3, 4.068, 14.266], [8.955, 9.348, 7.03], [4.266, 8.552, 13.692], [5.259, 4.156, 5.45], [9.167, 9.694, 12.629], [7.268, 8.61, 13.652], [7.649, 10.218, 13.328], [5.881, 1.748, 10.272], [9.869, 5.546, 12.224], [8.358, 6.497, 8.284], [3.051, 10.063, 11.263], [4.295, 2.865, 17.119], [3.17, 3.471, 11.858], [4.256, 7.725, 7.831], [8.673, 6.525, 9.878], [0.474, 7.324, 10.503], [6.817, 6.023, 8.208], [5.791, 8.283, 13.026], [7.162, 9.993, 9.757], [3.748, 7.14, 14.22], [5.725, 0.262, 9.629], [9.848, 2.943, 8.006], [9.446, 10.3, 8.244], [3.3, 8.931, 12.387], [4.066, 5.213, 5.828], [1.916, 2.56, 11.519], [5.896, 3.523, 7.86], [5.955, 1.586, 5.934], [10.474, 4.151, 5.717], [6.244, 3.152, 6.314], [1.408, 8.662, 8.067], [2.59, 8.597, 5.826], [10.284, 9.016, 6.105], [8.441, 7.936, 7.604], [7.238, 2.569, 10.714], [10.27, 10.173, 13.636], [6.064, 0.06, 6.548], [7.864, 3.404, 6.128], [1.165, 8.214, 6.534], [2.559, 4.74, 5.38], [1.379, 4.453, 7.883], [8.466, 1.741, 9.999], [2.481, 0.992, 11.794], [1.242, 4.994, 6.332], [0.971, 6.608, 6.363], [2.643, 6.808, 9.549], [0.059, 4.391, 13.316], [8.683, 0.136, 9.72], [4.478, 10.178, 10.476], [7.069, 4.093, 10.085], [9.262, 3.897, 6.792], [3.867, 6.323, 8.621], [1.956, 9.411, 10.306], [5.434, 0.229, 8.048], [4.122, 8.143, 6.233], [9.426, 10.043, 11.033], [6.134, 4.733, 8.921], [9.126, 5.378, 7.434], [7.634, 10.082, 6.391], [3.843, 5.244, 7.427], [3.69, 2.238, 18.985], [5.559, 7.718, 22.803], [5.557, 10.441, 22.61], [0.316, 2.164, 18.874], [9.058, 7.717, 22.802], [7.31, 5.231, 24.564], [0.294, 7.556, 19.159], [4.034, 3.824, 20.217], [9.061, 10.441, 22.61], [0.308, 2.79, 24.614], [9.058, 3.938, 24.191], [9.17, 4.837, 20.439], [7.458, 2.328, 19.129], [3.807, 5.232, 24.565], [9.056, 2.467, 22.802], [3.818, 7.666, 19.14], [3.807, 8.04, 24.617], [7.308, 2.79, 24.62], [9.077, 10.176, 20.485], [0.33, 1.057, 20.766], [8.937, 6.218, 18.955], [9.06, 9.187, 24.193], [0.309, 8.04, 24.616], [0.309, 10.482, 24.567], [1.255, 5.129, 14.073], [2.07, 4.855, 20.405], [3.821, 7.956, 17.201], [5.602, 1.215, 18.932], [7.32, 6.331, 21.039], [7.328, 9.093, 20.92], [0.268, 9.034, 20.713], [0.307, 5.232, 24.565], [2.059, 3.937, 24.191], [7.33, 7.642, 19.533], [3.849, 9.123, 20.628], [0.366, 3.786, 20.701], [7.308, 10.48, 24.567], [3.809, 1.143, 20.913], [0.396, 7.416, 17.131], [9.06, 5.191, 22.607], [3.835, 6.308, 20.974], [2.059, 10.44, 22.61], [5.559, 5.192, 22.609], [5.559, 2.467, 22.804], [9.216, 3.472, 18.838], [5.559, 3.938, 24.192], [7.308, 6.603, 23.091], [1.98, 8.751, 18.981], [1.981, 3.434, 18.794], [0.313, 6.289, 20.853], [2.059, 2.466, 22.802], [2.235, 0.842, 18.816], [3.808, 2.791, 24.618], [3.808, 1.351, 23.093], [5.551, 5.109, 20.543], [7.309, 8.039, 24.619], [2.057, 5.191, 22.608], [2.058, 9.187, 24.192], [5.749, 8.876, 18.999], [5.65, 6.341, 18.98], [0.307, 6.602, 23.09], [5.559, 9.188, 24.193], [0.307, 1.352, 23.092], [2.058, 7.718, 22.8], [3.808, 10.481, 24.568], [8.891, 0.933, 18.903], [2.19, 6.205, 18.941], [2.04, 10.157, 20.487], [7.296, 1.14, 20.953], [7.307, 1.352, 23.093], [3.808, 6.603, 23.091], [5.572, 10.321, 20.506], [7.109, 5.116, 13.26], [9.059, 6.085, 16.355], [6.199, 1.559, 15.618], [8.546, 8.113, 12.7], [8.967, 8.718, 18.943], [5.014, 1.702, 13.342], [5.813, 9.678, 16.624], [2.974, 5.651, 16.31], [9.044, 1.582, 15.163], [2.795, 5.956, 12.214], [6.9, 3.303, 17.418], [1.689, 9.661, 16.526], [0.276, 1.514, 17.023], [7.383, 8.019, 15.127], [5.606, 4.056, 15.087], [7.204, 3.863, 20.418]]}, "structure_after_r2SCAN": {"cell_angstrom": [10.5, 10.5, 30.0], "elements": "O Si Si O O O Si O O O O Si O Si Si O Si Si O O O Si Si O O O O O O O O O Si O O O Si Si O O O Si O O O O Si O Si O Si O O O O Si O O Si Si O O Si Si O O Si O Si O O O Hf O O Hf O O Hf O O O Hf Hf Hf O O Hf O O Hf O O Hf O O O Hf O O O O O O Hf Hf O O O O O O O O O O O Hf Hf O O O O O O Hf Hf O O Hf O O Hf Hf Hf O O O O Hf O Hf Hf Hf Ba Ba O O O Ba Ba Ba Ba Ba O Ba O O O O", "tags": "1101111001111010111110111011011110010100000000110000011001111100100100001221221122211221221112221111111221112112122212211121221222112222211112211111111111111111", "positions_angstrom": [[1.406, 2.538, 9.878], [1.596, 8.086, 9.554], [0.545, 3.571, 8.981], [0.751, 3.062, 12.384], [0.041, 4.727, 9.959], [7.37, 2.754, 12.232], [6.163, 3.055, 16.013], [4.433, 6.752, 5.394], [5.133, 9.379, 5.89], [4.578, 9.819, 14.339], [4.85, 5.501, 9.644], [10.025, 6.062, 10.679], [9.435, 4.023, 14.18], [8.955, 9.348, 7.03], [4.623, 8.509, 13.424], [5.259, 4.156, 5.45], [9.512, 9.714, 12.522], [7.595, 8.53, 13.34], [8.032, 10.147, 13.31], [5.935, 1.781, 10.236], [10.005, 5.554, 12.206], [8.358, 6.497, 8.284], [3.133, 10.046, 11.239], [4.805, 3.198, 16.922], [3.283, 3.453, 11.704], [4.256, 7.725, 7.831], [8.694, 6.511, 9.871], [0.479, 7.363, 10.463], [6.817, 6.023, 8.208], [6.113, 8.384, 12.65], [7.23, 10.035, 9.774], [4.27, 7.034, 13.934], [5.787, 0.288, 9.622], [9.848, 2.943, 8.006], [9.446, 10.3, 8.244], [3.454, 8.842, 12.272], [4.066, 5.213, 5.828], [2.016, 2.535, 11.446], [5.896, 3.523, 7.86], [5.955, 1.586, 5.934], [10.474, 4.151, 5.717], [6.244, 3.152, 6.314], [1.408, 8.662, 8.067], [2.59, 8.597, 5.826], [10.284, 9.016, 6.105], [8.441, 7.936, 7.604], [7.298, 2.598, 10.672], [10.679, 10.124, 13.476], [6.064, 0.06, 6.548], [7.864, 3.404, 6.128], [1.165, 8.214, 6.534], [2.559, 4.74, 5.38], [1.379, 4.453, 7.883], [8.5, 1.8, 9.905], [2.561, 0.975, 11.761], [1.242, 4.994, 6.332], [0.971, 6.608, 6.363], [2.642, 6.803, 9.535], [0.195, 4.373, 13.262], [8.743, 0.197, 9.702], [4.549, 10.192, 10.448], [7.098, 4.123, 10.061], [9.262, 3.897, 6.792], [3.867, 6.323, 8.621], [2.026, 9.423, 10.279], [5.434, 0.229, 8.048], [4.122, 8.143, 6.233], [9.626, 10.205, 10.95], [6.134, 4.733, 8.921], [9.126, 5.378, 7.434], [7.634, 10.082, 6.391], [3.843, 5.244, 7.427], [4.217, 2.518, 18.743], [6.129, 8.02, 22.437], [6.128, 10.743, 22.244], [0.882, 2.468, 18.502], [9.629, 8.02, 22.436], [7.881, 5.534, 24.199], [0.827, 7.832, 18.799], [4.558, 4.133, 19.928], [9.631, 10.743, 22.244], [0.878, 3.093, 24.249], [9.629, 4.241, 23.826], [9.705, 5.118, 20.104], [8.008, 2.6, 18.744], [4.378, 5.534, 24.199], [9.627, 2.769, 22.436], [4.349, 7.944, 18.819], [4.378, 8.342, 24.251], [7.878, 3.092, 24.254], [9.627, 10.483, 20.111], [0.86, 1.349, 20.401], [9.487, 6.519, 18.653], [9.63, 9.49, 23.827], [0.879, 8.342, 24.25], [0.88, 10.785, 24.201], [1.38, 5.117, 14.035], [2.599, 5.146, 20.085], [4.347, 8.123, 16.857], [6.146, 1.533, 18.615], [7.869, 6.617, 20.674], [7.883, 9.383, 20.553], [0.802, 9.32, 20.346], [0.878, 5.535, 24.199], [2.63, 4.24, 23.825], [7.884, 7.937, 19.178], [4.388, 9.432, 20.265], [0.894, 4.061, 20.338], [7.879, 10.783, 24.201], [4.369, 1.432, 20.571], [0.907, 7.59, 16.8], [9.631, 5.494, 22.241], [4.413, 6.635, 20.602], [2.63, 10.743, 22.244], [6.13, 5.494, 22.243], [6.13, 2.769, 22.438], [9.762, 3.804, 18.423], [6.13, 4.241, 23.826], [7.878, 6.905, 22.725], [2.521, 9.036, 18.611], [2.53, 3.759, 18.445], [0.877, 6.564, 20.493], [2.63, 2.768, 22.436], [2.743, 1.153, 18.491], [4.379, 3.093, 24.252], [4.379, 1.654, 22.727], [6.102, 5.404, 20.191], [7.88, 8.342, 24.253], [2.628, 5.494, 22.242], [2.629, 9.49, 23.826], [6.279, 9.16, 18.648], [6.221, 6.612, 18.606], [0.878, 6.904, 22.724], [6.13, 9.49, 23.827], [0.878, 1.654, 22.726], [2.628, 8.02, 22.434], [4.379, 10.784, 24.202], [9.457, 1.233, 18.478], [2.742, 6.489, 18.619], [2.563, 10.436, 20.132], [7.897, 1.432, 20.56], [7.878, 1.654, 22.727], [4.378, 6.905, 22.725], [6.127, 10.606, 20.147], [7.254, 5.23, 13.147], [9.647, 5.915, 16.19], [6.43, 1.565, 15.413], [8.894, 8.143, 12.378], [9.507, 9.028, 18.56], [5.144, 1.788, 13.225], [6.338, 9.624, 16.218], [3.454, 5.668, 16.193], [9.389, 1.605, 15.138], [2.898, 5.924, 12.183], [7.493, 3.419, 16.902], [2.225, 9.772, 16.121], [0.863, 1.909, 16.628], [7.655, 7.728, 14.712], [5.86, 4.031, 14.734], [7.735, 4.155, 19.994]]}, "run_times": ["melt and quench of 2 cells with the learned potential PET-MAD, 64 runs (160 atoms): 2,282 to 7,462 s each on 4 vCPUs (AMD EPYC, Intel Xeon).", "r²SCAN relaxation, 126 runs (160 atoms): 100 to 864 s each on 16 vCPUs (AMD EPYC, Intel Xeon).", "HSE06 single point, 4 runs (160 atoms): 441 to 710 s each on 16 vCPUs (AMD EPYC, Intel Xeon)."]}